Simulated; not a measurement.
{"material": "amorphous SiO₂/largely crystalline HfO₂ with an oxide layer of 50% Al and 50% Ca, at 3.6×10¹⁴ cations/cm²", "family": "thinner and thicker dipole layers between amorphous silica and largely crystalline hafnia", "design": {"dopant": "Al", "codopant": "Ca", "share": 50, "cations": 4}, "added_cations_1e14_per_cm2": {"Al": 1.81, "Ca": 1.81}, "method": "Learned potentials made this structure. NEP89 quenched the two films, and PET-MAD relaxed them, and then, with every mass set to 25 u, melted the middle of the stack at 5000 K, held it at 3200 K for 4.5 ps, cooled it to 1400 K in 9 ps and then to 100 K, and relaxed it. r²SCAN at 500 eV (PAW, Γ point, dipole correction) then relaxed it for up to 12 steps, towards 0.12 eV/Å. Atoms tagged 0 stayed where the potentials put them, and those tagged 2 moved as one body. The undoped stacks' and crystalline oxides' values were calculated beforehand in the DFT code, with the same PAW files. A threshold shift is the vacuum step of a blank, which is the same stack with a layer of HfO₂, less this stack's. The blank's layer has as many cations as this one. What HSE06 adds to the blank is taken from a blank with eight. No cell was tested for whether bonds still join the silica to the hafnia.", "check_against_measurements": "At this dose the method failed its check. With La, Al and Y, mean shifts from the blank were 0.165 V off, where predicting no shift gives 0.166, though the three came out in the measured order. From the stack with no layer, which wasn't the check's zero, they were 0.05 V off. The measured values were interpolated or scaled from other doses, and the other elements and quantities are unchecked at this one. Measured with Al alone, in other stacks: +40 mV for each 10¹⁴/cm² (Suarez-Segovia et al., IEEE Electron Device Letters), and +0.12 V for 0.56 nm of its oxide (Zheng et al., IEEE Transactions on Electron Devices, 2022). No measured shift was compared for Ca.", "limits": "There is no silicon channel, gate metal or fixed charge, and the layer was put at the interface by hand. The potentials have no explicit long-range electrostatics. PET-MAD's energies favour large dipoles more than r²SCAN's do, so it probably exaggerates differences between layers. The slab's free faces can set its gap. The melt's height is fixed by an assumed volume for each oxide, which the added thickness mostly repeats.", "note": "This is one small glass. Its step scatters from glass to glass by 0.6 to 1.2 V, depending on the layer, so only the mean of many is a prediction. A state's shares are as the DFT code divides it among the atoms, and another division would give other shares.", "zero_of_the_shifts": "The blank only adds HfO₂ to HfO₂, which should shift nothing, yet its vacuum step lies 0.21 ± 0.05 V from that of the stack with no layer, for an unknown cause. So the zero of these shifts is unsure by about that much, and those from the blank were mostly more negative than the measured ones.", "threshold_shift_of_all_cells_V": {"mean": -0.305, "standard_error": 0.076, "cells": 128, "mean_from_the_stack_with_no_layer": -0.091}, "r2SCAN": {"vacuum_step_hafnia_less_silica_eV": -0.203, "slab_gap_eV": 4.187, "highest_filled_state_shares": {"O": 0.96, "Si": 0.0, "Hf": 0.04, "Ca": 0.0, "Al": 0.0}, "lowest_empty_state_shares": {"O": 0.38, "Si": 0.01, "Hf": 0.61, "Ca": 0.01, "Al": 0.0}, "threshold_shift_V": -1.068, "largest_force_left_eV_per_angstrom": 0.1, "dopants": {"Al": {"effective_coordination_number": 3.94, "oxygen_bond_angstrom": 1.757, "share_of_its_oxygens_on_Si": 0.38, "share_of_its_oxygens_on_Hf": 0.62}, "Ca": {"effective_coordination_number": 5.39, "oxygen_bond_angstrom": 2.426, "share_of_its_oxygens_on_Si": 0.25, "share_of_its_oxygens_on_Hf": 0.83}}, "Si_O_Si_bridges": 44, "oxygens_on_one_Si": 8, "O_O_bonds": 0}, "structure_from_the_learned_potentials": {"cell_angstrom": [10.5, 10.5, 27.0], "elements": "O O Si Si O O O O O Si O O O Si Si Si O O Si O Si O O Si O Si O Si O O O O O O O Si Si O Si O Si Si Si O O O Si Si O Si O O O O Si O O Si O O O O O O Si O O O O O Si O Hf O O O O Hf Hf Hf O O O O O Hf O Hf O Hf O O O O Hf Hf O O Hf O O O Hf Hf Hf O O O O Hf O O Hf O O Hf Hf O O O O O O O O Hf O Hf O O O O Hf O O O Hf Hf O Hf O O Hf O Ca O Al Al O O O Ca O", "tags": "010111000101001111101011001110110110000000100001010000011011101101010011221212221111212121112222121211121222112221121122122111121112122122211212111111111", "positions_angstrom": [[4.548, 9.423, 6.091], [9.863, 3.586, 9.111], [1.286, 8.733, 8.7], [0.622, 2.636, 9.485], [4.792, 2.36, 12.516], [3.233, 1.424, 10.641], [8.358, 1.677, 8.261], [8.595, 7.397, 7.555], [8.01, 4.345, 7.366], [4.599, 7.27, 9.841], [7.079, 8.586, 5.602], [0.396, 1.756, 10.776], [4.397, 6.359, 8.478], [4.321, 5.8, 6.982], [5.837, 9.969, 10.458], [3.947, 1.024, 12.07], [9.021, 8.781, 9.685], [9.68, 5.024, 12.365], [9.714, 6.362, 11.484], [0.946, 1.65, 8.243], [9.388, 7.386, 8.944], [2.76, 8.645, 8.013], [6.157, 0.871, 9.633], [4.103, 3.775, 12.053], [8.089, 6.135, 5.375], [7.242, 4.876, 6.022], [7.126, 9.454, 11.274], [3.381, 2.678, 9.609], [4.828, 10.247, 11.699], [6.336, 0.711, 5.119], [5.186, 8.776, 9.547], [3.237, 7.363, 10.756], [6.229, 2.314, 7.159], [6.735, 6.679, 13.336], [2.559, 3.796, 12.593], [0.662, 1.818, 6.632], [0.393, 9.435, 6.025], [3.767, 2.085, 8.093], [6.037, 2.273, 5.561], [2.039, 2.406, 6.057], [8.977, 3.139, 7.83], [6.831, 1.205, 8.159], [10.03, 1.266, 12.046], [0.237, 0.528, 5.726], [6.647, 10.227, 7.538], [4.456, 2.57, 5.42], [3.451, 2.866, 6.676], [8.671, 9.068, 11.241], [1.895, 8.942, 5.584], [1.888, 8.045, 11.36], [9.952, 2.892, 6.548], [6.951, 3.549, 5.05], [3.434, 4.455, 6.958], [9.718, 8.455, 5.432], [8.378, 7.651, 5.967], [4.303, 3.777, 10.414], [1.977, 3.502, 9.562], [3.227, 8.516, 6.439], [9.589, 10.233, 11.807], [0.83, 6.768, 11.532], [10.011, 9.645, 14.55], [3.613, 6.975, 6.111], [4.821, 5.032, 12.802], [5.699, 6.602, 10.815], [6.135, 9.835, 6.041], [9.077, 6.188, 9.995], [0.512, 7.299, 8.877], [7.104, 4.592, 11.66], [0.296, 9.447, 7.638], [5.799, 5.492, 6.415], [6.153, 5.778, 12.123], [1.462, 9.186, 10.256], [1.545, 0.106, 20.421], [5.38, 8.86, 19.942], [9.617, 5.504, 17.277], [0.176, 0.109, 21.894], [9.401, 2.832, 16.878], [9.382, 1.855, 21.521], [1.544, 7.106, 20.42], [9.382, 8.854, 21.524], [4.164, 10.023, 17.325], [9.635, 0.364, 17.433], [0.582, 1.231, 13.287], [8.964, 8.191, 16.413], [5.425, 7.109, 21.9], [7.775, 5.393, 17.979], [8.236, 0.105, 21.949], [5.496, 3.857, 15.561], [2.657, 1.856, 20.137], [2.847, 5.464, 17.647], [3.734, 3.214, 15.037], [3.009, 0.733, 13.368], [0.177, 7.108, 21.894], [8.236, 3.606, 21.948], [4.129, 8.854, 21.525], [6.793, 7.106, 20.426], [4.562, 4.71, 17.048], [0.129, 5.361, 19.936], [1.348, 9.986, 14.286], [7.905, 1.856, 20.138], [1.928, 8.633, 12.867], [6.721, 0.004, 18.287], [2.096, 2.502, 14.205], [1.544, 3.606, 20.42], [5.697, 8.725, 17.656], [8.236, 7.105, 21.95], [5.425, 0.108, 21.898], [7.905, 5.357, 20.137], [0.57, 3.738, 14.606], [7.669, 1.52, 17.311], [7.907, 8.855, 20.138], [5.425, 3.608, 21.9], [4.129, 5.355, 21.526], [7.879, 3.767, 14.3], [1.878, 3.538, 18.134], [4.13, 1.854, 21.527], [7.646, 7.16, 15.011], [9.767, 6.271, 14.829], [0.13, 8.86, 19.937], [5.379, 5.36, 19.942], [3.972, 7.428, 17.768], [0.176, 3.607, 21.892], [2.984, 3.606, 21.948], [6.295, 8.26, 15.836], [1.829, 5.853, 15.993], [0.576, 1.748, 17.552], [7.166, 3.579, 18.325], [6.794, 0.105, 20.426], [6.853, 7.107, 18.35], [7.172, 5.472, 16.019], [1.556, 8.739, 16.024], [2.984, 0.105, 21.948], [2.57, 8.929, 17.756], [0.129, 1.86, 19.935], [2.658, 8.856, 20.134], [1.782, 0.26, 18.336], [9.381, 5.356, 21.522], [6.793, 3.606, 20.426], [5.378, 1.861, 19.942], [9.394, 4.274, 15.456], [1.53, 1.246, 15.793], [2.984, 7.105, 21.947], [0.209, 7.078, 16.51], [2.657, 5.356, 20.136], [4.088, 1.742, 17.95], [8.783, 2.222, 12.193], [9.092, 9.928, 16.003], [8.332, 3.818, 12.571], [8.976, 7.701, 12.1], [7.742, 0.471, 15.711], [5.902, 2.26, 16.512], [1.319, 5.606, 13.578], [1.451, 7.118, 18.241]]}, "structure_after_r2SCAN": {"cell_angstrom": [10.5, 10.5, 27.0], "elements": "O O Si Si O O O O O Si O O O Si Si Si O O Si O Si O O Si O Si O Si O O O O O O O Si Si O Si O Si Si Si O O O Si Si O Si O O O O Si O O Si O O O O O O Si O O O O O Si O Hf O O O O Hf Hf Hf O O O O O Hf O Hf O Hf O O O O Hf Hf O O Hf O O O Hf Hf Hf O O O O Hf O O Hf O O Hf Hf O O O O O O O O Hf O Hf O O O O Hf O O O Hf Hf O Hf O O Hf O Ca O Al Al O O O Ca O", "tags": "010111000101001111101011001110110110000000100001010000011011101101010011221212221111212121112222121211121222112221121122122111121112122122211212111111111", "positions_angstrom": [[4.548, 9.423, 6.091], [9.878, 3.6, 9.093], [1.286, 8.733, 8.7], [0.649, 2.667, 9.47], [4.874, 2.304, 12.429], [3.258, 1.43, 10.587], [8.358, 1.677, 8.261], [8.595, 7.397, 7.555], [8.01, 4.345, 7.366], [4.587, 7.269, 9.829], [7.079, 8.586, 5.602], [0.448, 1.809, 10.776], [4.397, 6.359, 8.478], [4.321, 5.8, 6.982], [5.851, 9.95, 10.44], [3.964, 1.003, 12.004], [9.022, 8.781, 9.68], [9.614, 5.023, 12.364], [9.713, 6.372, 11.513], [0.946, 1.65, 8.243], [9.387, 7.384, 8.949], [2.76, 8.645, 8.013], [6.16, 0.863, 9.628], [4.207, 3.74, 12.004], [8.089, 6.135, 5.375], [7.242, 4.876, 6.022], [7.145, 9.468, 11.27], [3.405, 2.702, 9.59], [4.808, 10.198, 11.653], [6.336, 0.711, 5.119], [5.22, 8.751, 9.52], [3.207, 7.36, 10.701], [6.229, 2.314, 7.159], [6.853, 6.668, 13.221], [2.668, 3.831, 12.495], [0.662, 1.818, 6.632], [0.393, 9.435, 6.025], [3.767, 2.085, 8.093], [6.037, 2.273, 5.561], [2.039, 2.406, 6.057], [8.977, 3.139, 7.83], [6.831, 1.205, 8.159], [10.028, 1.304, 12.003], [0.237, 0.528, 5.726], [6.647, 10.227, 7.538], [4.456, 2.57, 5.42], [3.451, 2.866, 6.676], [8.695, 9.098, 11.23], [1.895, 8.942, 5.584], [1.881, 8.055, 11.332], [9.952, 2.892, 6.548], [6.951, 3.549, 5.05], [3.434, 4.455, 6.958], [9.718, 8.455, 5.432], [8.378, 7.651, 5.967], [4.374, 3.778, 10.366], [2.007, 3.532, 9.524], [3.227, 8.516, 6.439], [9.643, 10.257, 11.742], [0.819, 6.779, 11.51], [10.015, 9.569, 14.427], [3.613, 6.975, 6.111], [4.983, 4.921, 12.849], [5.637, 6.583, 10.829], [6.135, 9.835, 6.041], [9.063, 6.214, 10.024], [0.512, 7.299, 8.877], [7.105, 4.572, 11.493], [0.296, 9.447, 7.638], [5.799, 5.492, 6.415], [6.222, 5.758, 12.07], [1.45, 9.207, 10.244], [1.81, 0.275, 20.164], [5.645, 9.03, 19.684], [9.857, 5.556, 17.067], [0.442, 0.279, 21.636], [9.58, 2.96, 16.598], [9.648, 2.025, 21.264], [1.81, 7.275, 20.162], [9.648, 9.024, 21.266], [4.389, 10.17, 17.051], [9.803, 0.51, 17.321], [0.52, 1.318, 13.278], [9.211, 8.263, 16.415], [5.69, 7.278, 21.643], [7.972, 5.586, 17.709], [8.502, 0.275, 21.692], [5.658, 3.938, 15.174], [2.922, 2.025, 19.88], [3.177, 5.644, 17.39], [3.844, 3.189, 14.921], [2.968, 0.762, 13.244], [0.443, 7.278, 21.637], [8.502, 3.776, 21.691], [4.395, 9.024, 21.268], [7.059, 7.276, 20.169], [4.864, 4.999, 16.608], [0.395, 5.531, 19.679], [1.346, 10.041, 14.184], [8.17, 2.026, 19.88], [1.976, 8.618, 12.832], [6.953, 0.153, 18.03], [2.147, 2.569, 14.129], [1.81, 3.776, 20.163], [5.949, 8.894, 17.379], [8.502, 7.274, 21.693], [5.691, 0.277, 21.641], [8.171, 5.526, 19.88], [0.71, 3.898, 14.476], [7.831, 1.718, 17.063], [8.173, 9.025, 19.88], [5.691, 3.777, 21.643], [4.394, 5.525, 21.269], [7.83, 3.77, 14.174], [2.184, 3.689, 17.884], [4.395, 2.024, 21.27], [8.0, 7.398, 14.692], [10.033, 6.442, 14.638], [0.396, 9.03, 19.68], [5.644, 5.53, 19.685], [4.232, 7.595, 17.51], [0.442, 3.777, 21.635], [3.25, 3.776, 21.691], [6.669, 8.486, 15.57], [2.111, 6.026, 15.778], [0.72, 1.895, 17.404], [7.379, 3.771, 18.057], [7.06, 0.274, 20.169], [7.06, 7.288, 18.101], [7.587, 5.699, 15.72], [1.697, 8.893, 15.875], [3.25, 0.275, 21.691], [2.813, 9.093, 17.542], [0.395, 2.03, 19.678], [2.924, 9.026, 19.876], [2.02, 0.424, 18.092], [9.646, 5.525, 21.265], [7.059, 3.776, 20.169], [5.644, 2.031, 19.685], [9.468, 4.434, 15.224], [1.604, 1.296, 15.639], [3.249, 7.275, 21.69], [0.425, 7.168, 16.39], [2.922, 5.526, 19.878], [4.239, 1.901, 17.652], [8.733, 2.205, 12.05], [9.229, 9.998, 15.958], [8.288, 3.791, 12.452], [9.003, 7.747, 12.135], [7.981, 0.619, 15.51], [6.081, 2.43, 16.265], [1.594, 5.745, 13.546], [1.737, 7.253, 18.021]]}, "run_times": ["melt and quench of 2 cells with the learned potential PET-MAD, 64 runs (153 atoms): 3,004 to 7,152 s each on 4 vCPUs (AMD EPYC).", "r²SCAN relaxation, 128 runs (153 atoms): 80 to 699 s each on 16 vCPUs (AMD EPYC, Intel Xeon).", "HSE06 single point, 4 runs (153 atoms): 375 to 753 s each on 16 vCPUs (AMD EPYC, Intel Xeon)."]}